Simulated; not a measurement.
{"formula": "SnGeO4", "space_group": "Cmmm", "property": "point defect", "of": {"defect": "Sn on Ge's site"}, "method": {"name": "r²SCAN supercell at one k-point, searched from several starting structures in PBEsol, corrected for its size, and set against HSE06's band edges", "program": "VASP 6.6.1, with our DFT code for the band edges and the permittivity, and pydefect 0.10.1 for the correction", "known_error": "This sort of defect wasn't checked systematically, but donors' levels deeper than 0.1 eV were 0.4 eV from measured ones on average, and anion vacancies' 0.6 eV; formation energies were 0.5 eV off for Schottky and Frenkel pairs, nearly all in halides, and a like calculation of neutral oxygen vacancies was 0.8 eV off."}, "notes": ["Charges from +2 to −2 were calculated, in a supercell of 78 atoms whose images lie 9.7 Å apart. There, at one mean-value k-point, away from Γ, VASP relaxed 15 defect structures with PBEsol, and then, with r²SCAN, the best at each charge that the defect held. A relaxation stops, often at its first step in the second functional, once it is predicted to gain under 4 meV more in the first or 8 meV in the second, and that gain is counted. One that runs out of steps may have up to 50 meV left. The size correction (after Kumagai and Oba) uses a static permittivity of 11.7 to 13.8 by axis.", "An electron that might trap itself beside it wasn't sought. Only the nearest neighbours are listed, so longer bonds may be left out. HSE06 often makes so wide a gap too narrow, by a few tenths of an eV or, in the widest, by over 2 eV, so levels may lie further from one edge or both than is given, and one just inside the true gap may be missed. The edges' error also passes into the formation energies of charged states, and of those with a shallow or localised carrier.", "The remaining notes are on the crystal's structure and ground state.", "The gap of an oxide of Zn, Cd, In or tetravalent Sn in r²SCAN is often half the real one."], "caution": "Some of these results are doubtful; see the notes after them.", "structure": {"cell": {"a": 6.428, "b": 6.545, "c": 3.043}, "sites": [["Sn", "2a", 0, 0, 0], ["Ge", "2c", 0.5, 0, 0.5], ["O", "4h", 0.2084, 0, 0.5], ["O", "4i", 0, 0.3166, 0]], "relaxed_in": "r²SCAN", "starting_structure": "a calculated one from the Open Quantum Materials Database"}, "values": {"host_band_gap_eV": 2.97, "stable_charges": [0], "transition_levels": [], "formation_energy_with_fermi_level_at_valence_band_top_eV": {"0": 0.04}, "formation_energy_with_fermi_level_in_mid_gap_eV": 0.04, "growth_for_these_energies": {"favours_the_defect": "most", "chemical_potentials_from_elements_at_0_K_eV": {"Sn": -0.15, "Ge": 0.0}, "in_equilibrium_with": ["the phases into which the crystal would decompose, in its place", "solid SnO₂ from the Materials Project"]}}, "ground_state": {"method": "r²SCAN", "program": "our DFT code", "energy_above_hull_meV_per_atom": 51, "magnetic_order": "none"}, "notes_on_the_results": {"notes": ["Aligned by the mean electrostatic potential, HSE06's valence-band top lies 0.91 eV below r²SCAN's, and its conduction-band bottom 0.23 eV above r²SCAN's, whose gap is 1.82 eV with the supercell's settings. These values leave out spin–orbit coupling, which hardly changes the ground state's gap. Unless it is said below, a deep level stays put while those edges move, so its depth changes by that edge's shift.", "At a charge of 0, it has 6 O at 1.99 to 2.07 Å, where Ge had 6 O at 1.87 to 1.94 Å. At a charge of +1 the defect has the localised hole. 77% of its orbital is on one O. The O's bond to Ge, of 1.91 Å, lengthens by 0.10 Å, and its 2 bonds to Sn, of 2.06 Å, lengthen by 0.13 Å.", "These energies put the crystal 51 meV per atom above its competing phases of other formulas, so it is taken as level with them, which narrows the chemical potentials' range or fixes them.", "The following capture's numbers are only for information, and aren't settled, since the energy of one of its two charges isn't. At a charge of +1 the defect can capture an electron from the conduction-band bottom, which frees 2.70 eV. The atoms then move, by 2.5 amu^½ Å in mass-weighted distance, and give 1.08 eV to phonons, so the emission peaks at 1.62 eV. Of that relaxation, 0.31 eV is the correction for the cell's size, mostly for the ions' polarisation beyond it. The motion and its forces are only those within the cell. By the forces that set off that motion, the phonons' mean energy is 54 meV, and so the Huang–Rhys factor is 20. That makes the band 0.57 eV wide at half its height in the cold, and 0.65 eV at 300 K. The two states' parabolas cross 0.60 eV up, which is the classical barrier to capture without light. Any error in HSE06's gap passes into these energies.", "A hole traps itself beside it by 0.27 eV, and in the perfect crystal by 0.30 eV, so the defect hardly binds it, and the energy and levels at a charge of +1 aren't counted.", "These numbers aren't settled, and are only for information. With the Fermi level at the valence-band top, the formation energy came out at 1.72 eV at a charge of +2 and −0.23 eV at +1. A localised carrier's energy is from an orbital of the distorted cell without it, and moves with its band edge from r²SCAN to HSE06. Counted from the valence-band top, the runs put the level (+1/0) at 0.27 eV.", "O₂ is taken as no richer than at 1000 K and 1 bar, and all else is at 0 K. No growth is in equilibrium with so unstable a crystal. Its own atoms' chemical potentials are on average 0.05 eV higher than those that are used, and one element's may be several times that, which would shift the formation energies, but not the levels."]}, "run_times": {"this_property": ["Our DFT code, r²SCAN single point (6 atoms, 128 k-points): 4 s on 4 vCPUs (Intel Xeon 6975P-C).", "Our DFT code, HSE06 single point (6 atoms, 128 k-points): 8 s on 16 vCPUs (Intel Xeon).", "Our DFT code, r²SCAN single point with band energies (6 atoms, 432 k-points, bands at 4 k-points): 6 s on 4 vCPUs (Intel Xeon 6975P-C).", "Our DFT code, r²SCAN DFPT Γ-point phonons, permittivity and Born charges with their ground state (6 atoms, 216 k-points, further k-points of its own for the field's response): 48 s on 4 vCPUs (Intel Xeon 6975P-C).", "pydefect, finite-size charge corrections, 18 runs: 2 to 3 s each on 4 vCPUs, summing to 41 s.", "Its runs, timed or not, include those on the perfect crystal, and any on an element, but not those behind its hull of competing phases."]}}